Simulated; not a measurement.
{"formula": "Cu3Ti8S16", "space_group": "C2/m", "property": "orbital make-up of the electronic states", "method": {"name": "r²SCAN, with Löwdin's projections of the states", "program": "our DFT code", "known_error": "In our tests on 61 crystals, our DFT code and VASP agreed within 0.05 eV on a centre and 1 point on a share nine times in ten, but another choice of orbitals often changes a share by 10 to 60% of itself, and typically moves a centre by 0.1 eV, or by 0.3 for an early metal's d and 0.7 for a metal's p."}, "notes": ["Our DFT code projects the states on free atoms' orbitals, made orthogonal by Löwdin's method, and our own script averages over energy, so counts and shares are approximate.", "A shell's centre is the mean energy of the middle 80% of its filled states, over all its element's atoms, and its marks are the means around their 10% and 90% points. Its count includes its share of the bonds, so a formally empty shell has one too.", "Energies are from the Fermi level, and states are counted down to −12 eV, or −17 for Ti 3d and S 3p. A shell may have gaps between its marks, so its centre is a mean and needn't be a level. Weight in a distant band can pull a mark far out, and the centre too.", "Densities of states are of both spins, and are converged to about 5%, except beside narrow peaks and in dips. Those at the Fermi level are averaged over about 0.1 eV, so beside a steep edge they take in its tail.", "The rest of the states lies in shells that aren't named, such as most elements' outer s, or in no orbital, as between the atoms. Most metals' empty p shells aren't projected on, so their neighbours' counts and shares take in part of that weight."], "structure": {"cell": {"a": 11.694, "b": 13.673, "c": 5.909, "beta": 90.24}, "sites": [["Cu", "2a", 0, 0, 0], ["Cu", "4h", 0, 0.366, 0.5], ["Ti", "4e", 0.25, 0.25, 0], ["Ti", "4i", 0.2549, 0, 0.0043], ["Ti", "8j", 0.2467, 0.1251, 0.4996], ["S", "4i", 0.1265, 0, 0.3327], ["S", "4i", 0.3743, 0, 0.6672], ["S", "8j", 0.1285, 0.1242, 0.8346], ["S", "8j", 0.1275, 0.2498, 0.3315], ["S", "8j", 0.1265, 0.3737, 0.831]], "relaxed_in": "r²SCAN", "starting_structure": "a calculated one from the Materials Project"}, "values": {"filled_shells": {"Cu 3d": {"electrons_per_atom": 9.6, "centre_eV": -2.75, "lower_mark_eV": -4.6, "upper_mark_eV": -1.4}, "Ti 3d": {"electrons_per_atom": 2.7, "centre_eV": -3.57, "lower_mark_eV": null, "upper_mark_eV": -0.7}, "S 3p": {"electrons_per_atom": 4.6, "centre_eV": -3.99, "lower_mark_eV": -5.9, "upper_mark_eV": -1.8}}, "states_at_the_fermi_level_per_eV_per_atom": 0.42, "mean_states_per_eV_per_atom_in_ranges_from_the_fermi_level": {"−1.5 to 0 eV": 0.33, "−0.3 to 0 eV": 0.3, "0 to 0.3 eV": 0.63, "0 to 1.5 eV": 0.89}, "shares_at_the_fermi_level_percent": {"Ti 3d": 73, "S 3p": 16, "Cu 3d": 4, "the rest": 6}, "states_at_the_fermi_level_per_eV_per_atom_of_its_element": {"Cu 3d": 0.16, "Ti 3d": 1.04, "S 3p": 0.12}}, "ground_state": {"method": "r²SCAN", "program": "our DFT code", "energy_above_hull_meV_per_atom": 39, "magnetic_order": "none"}, "notes_on_the_results": {"notes": ["Part of Ti 3d lies far down, among the s bands, which pull its lower mark down to −8.5 eV, so that isn't given as a value.", "Within 1.5 eV of the Fermi level the density of states, per eV and atom and averaged over about 0.1 eV, is highest (1.62) at +1.25 eV. Within 1.5 eV of the Fermi level it is lowest (0.039) at −0.55 eV."]}, "run_times": {"this_property": ["Our DFT code, r²SCAN single point with density of states (27 atoms, 96 k-points, 704-point k-mesh for the density of states): 3.0 min on 16 vCPUs (Intel Xeon)."]}}